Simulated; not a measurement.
{"formula": "CsBa2US5", "space_group": "Immm", "property": "Bader charges", "method": {"name": "r²SCAN+rVV10, with Bader's analysis of the density", "program": "our DFT code", "known_error": "In our tests on over 100 crystals, our DFT code's and VASP's mean charges of an element differed by 0.01 e in the median, and by about 0.3 e at most, in perchlorates, where our DFT code's match a calculation with all the electrons."}, "notes": ["Sites are numbered by element in the order of the structure's list, and are given only where an element's atoms differ by 0.05 e or more.", "A Bader charge is not an oxidation state: in a salt it's usually smaller, and in an alloy it also counts how the atoms share the space.", "Our own script averages the atoms' charges, and gives any maximum of the density on a bond between two like atoms of a non-metal or metalloid to those atoms.", "The values leave out spin–orbit coupling.", "The remaining notes are on the crystal's structure and ground state.", "A partly filled 5f shell has several states in r²SCAN, and a calculation can end in one that is up to 0.1 eV per atom above the lowest, with another gap and another ranking of the magnetic orders.", "The ground state's moments on uranium are the spins alone, without the orbital moments that spin–orbit coupling brings. The real moments on uranium, and their order, may be quite different, or they may vanish.", "r²SCAN puts the filled 5f levels of uranium too high and the empty ones too low, so the real gap may be much wider than r²SCAN's.", "With spin–orbit coupling a gap in r²SCAN+rVV10 is usually too narrow, so it needn't be nearer the real one than the gap without.", "r²SCAN+rVV10 can choose the wrong magnetic order, or give one to a crystal that really has none."], "values": {"mean_charges_e": {"Cs": 0.83, "Ba": 1.49, "U": 2.16, "S": -1.19}, "charges_of_unlike_sites_e": {"S1": -1.11, "S2": -1.21}, "mean_basin_volumes_Å3": {"Cs": 40.4, "Ba": 28.5, "U": 17.9, "S": 34.6}}, "structure": {"cell": {"a": 5.156, "b": 7.7, "c": 14.677}, "sites": [["Cs", "2a", 0, 0, 0], ["Ba", "4j", 0.5, 0, 0.2865], ["U", "2c", 0.5, 0.5, 0], ["S", "2d", 0.5, 0, 0.5], ["S", "8l", 0, 0.2281, 0.3684]], "relaxed_in": "r²SCAN+rVV10", "starting_structure": "a calculated one from the Alexandria database"}, "ground_state": {"method": "r²SCAN+rVV10", "program": "our DFT code", "energy_above_hull_meV_per_atom": 0, "magnetic_order": "antiferromagnetic"}, "run_times": {"this_property": ["Our DFT code, r²SCAN+rVV10 single point with Bader charges (18 atoms, 96 k-points, spin-polarised): 76 s on 16 vCPUs (Intel Xeon)."]}}